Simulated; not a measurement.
{"material": "amorphous Si₈₁Sr₁₉ oxynitride with 57% N", "family": "silicate glasses and oxynitrides", "design": {"base": "Si", "second": "Sr", "second_percent": 19, "third": null, "third_percent": 0, "fourth": null, "fourth_percent": 0, "nitrogen": 57}, "nominal_atomic_percent": {"N": 33.33, "O": 25.15, "Si": 33.63, "Sr": 7.89}, "method": "One cell of this glass, which learned potentials quenched from the melt and DFT then relaxed. One cell's values scatter about the glass's. Springs kept the hot anions from pairing. So fast a quench leaves more disorder than a real glass has, and the composition may really crystallise or unmix. VASP then calculated the cells in r²SCAN+rVV10 at one k-point, without spin. A cell counts as relaxed if no force is over 0.15 eV/Å. A learned potential proposes how the ions follow a strain or a field, and directions in which it slides are pinned. That can leave one cell's modulus a fifth too high. The moduli are Voigt's averages, an upper bound. Neighbours are counted within 1.32 times the cation's usual distance to its three nearest anions, and their means are over the cations. The mean bond length averages each kind of bond's median. The formation energy is from the elements' crystals and molecules, whose runs had their own cutoff and k-meshes, with no correction. The electrons' responses are plain r²SCAN's. The spectrum is of independent electrons on a finer mesh, with the empty bands raised by HSE06's shift. Tauc's line is fitted where α is 30,000 to 200,000 per cm, and no gap is given where it ends well below the cells' lowest transitions. The index is at 633 nm, from ε∞ in a finite field, with that spectrum's dispersion.", "check_against_measurements": {"summary": "Against measurements on dense films and bulk glasses of oxides and oxynitrides, this method's mean error, and its root-mean-square error in a change, were: density 1% low and 5% (45 cases); Young's modulus 18% low and 21% (29 cases); index 1% high and 3% (34 cases); dielectric constant κ 3% low and 37% (76 cases); Tauc gap 13% low and 23% (31 cases, and 1 with no value). Over amorphous materials of all sorts, they were 1% high and 2% for 50 bond lengths, and 1% high and 13% for 53 coordination numbers. No formation energy or thermal conductivity was compared.", "properties": {"density": {"bar": "met", "least_change_taken_as_resolved": "12%"}, "Young's modulus": {"bar": "missed, with an error in a change of 21% (23% among films), against a bar of 11% and 64% for predicting no change", "least_change_taken_as_resolved": "26%"}, "refractive index": {"bar": "missed, with an error in a change of 4.1% among films, against a bar of 3.5% and 19% for predicting no change", "least_change_taken_as_resolved": "7%"}, "dielectric constant κ": {"bar": "missed, with an error in a change of 37% (45% among films), against a bar of 15% and 90% for predicting no change", "least_change_taken_as_resolved": "45%"}, "Tauc gap": {"bar": "missed, with an error in a change of 23%, against a bar of 9% and 39% for predicting no change", "least_change_taken_as_resolved": "26%"}, "mean bond length": {"bar": "missed, with an error in a change of 2.7% among films, against a bar of 2% and 22% for predicting no change", "least_change_taken_as_resolved": "4%"}, "mean coordination number": {"bar": "missed, with an error in a change of 13% (15% among films), against a bar of 10% and 69% for predicting no change", "least_change_taken_as_resolved": "17%"}}}, "atoms_in_the_cell": {"N": 34, "O": 27, "Si": 35, "Sr": 8}, "density_g_per_cm3": 3.127, "youngs_modulus_gpa": 120.44, "mean_coordination": 4.535, "mean_bond_length_angstrom": 1.99, "formation_energy_ev_per_atom": -1.951, "static_dielectric_constant": 7.985, "refractive_index": 1.796, "tauc_gap_ev": 5.009, "bulk_modulus_gpa": 84.138, "shear_modulus_gpa": 47.74, "electronic_dielectric_constant": 3.152, "hse06_gap_between_levels_at_gamma_ev": 4.586, "failures": [], "structure_from_the_learned_potential": {"cubic_cell_side_angstrom": 11.146, "positions_angstrom": {"N": [[1.916, 7.354, 9.264], [0.55, 2.783, 0.498], [0.845, 5.745, 0.183], [6.641, 2.139, 7.011], [4.546, 3.853, 6.118], [2.921, 5.762, 7.574], [7.436, 4.252, 5.26], [4.67, 0.897, 2.409], [0.563, 4.022, 2.583], [8.523, 1.165, 4.899], [1.555, 7.778, 3.479], [3.096, 4.28, 1.265], [9.537, 2.668, 6.915], [1.545, 3.221, 5.174], [6.76, 8.453, 7.1], [5.997, 0.14, 5.063], [0.273, 5.804, 4.699], [5.996, 2.713, 4.002], [7.899, 6.993, 0.489], [8.353, 3.069, 9.358], [2.23, 8.133, 6.221], [0.053, 6.843, 7.424], [10.007, 3.468, 4.654], [4.006, 0.262, 8.457], [9.251, 5.561, 6.712], [1.444, 1.364, 3.024], [5.812, 5.159, 0.678], [0.036, 0.727, 5.048], [6.646, 6.436, 9.177], [0.143, 9.83, 2.676], [10.11, 1.226, 2.472], [9.972, 7.844, 4.939], [4.089, 5.698, 10.207], [4.203, 11.031, 10.982]], "O": [[6.327, 10.061, 9.293], [5.185, 9.353, 1.803], [10.961, 1.905, 9.061], [1.748, 8.251, 0.817], [10.634, 10.113, 8.401], [3.356, 5.953, 4.881], [7.306, 0.506, 2.642], [10.959, 8.48, 10.513], [9.345, 6.298, 9.528], [8.302, 8.667, 9.325], [7.883, 10.84, 7.259], [6.184, 1.438, 9.738], [5.766, 3.814, 9.249], [2.731, 0.838, 5.604], [4.459, 7.782, 8.513], [1.851, 10.01, 9.619], [3.942, 6.905, 1.694], [5.429, 6.305, 6.592], [6.232, 7.242, 2.719], [8.241, 2.917, 2.605], [4.105, 8.241, 4.05], [2.808, 10.06, 2.176], [10.225, 7.047, 2.301], [11.12, 0.064, 10.855], [2.151, 1.442, 10.019], [7.54, 5.222, 2.727], [10.719, 4.333, 8.687]], "Si": [[0.129, 0.215, 3.263], [10.13, 5.753, 8.224], [5.897, 0.933, 3.561], [10.459, 6.543, 5.897], [9.971, 1.888, 5.458], [0.213, 9.93, 9.764], [4.061, 5.56, 0.773], [4.197, 10.666, 1.573], [6.885, 2.611, 8.754], [8.011, 7.167, 9.95], [7.247, 0.7, 6.064], [6.054, 3.227, 5.764], [0.398, 4.165, 4.324], [5.869, 7.282, 7.85], [4.044, 5.428, 6.309], [2.701, 7.492, 4.708], [7.413, 9.539, 8.186], [1.403, 4.408, 1.018], [7.303, 3.807, 3.582], [2.95, 0.011, 9.754], [6.882, 6.214, 1.558], [4.781, 7.997, 2.57], [11.033, 7.205, 3.671], [1.566, 9.007, 2.248], [5.749, 5.257, 10.033], [0.554, 1.566, 10.45], [8.563, 1.39, 3.156], [1.57, 1.572, 4.788], [5.282, 0.081, 9.556], [1.721, 7.105, 7.502], [9.008, 4.05, 5.955], [0.306, 2.358, 2.147], [3.399, 6.623, 9.028], [1.066, 7.331, 10.796], [9.798, 2.935, 8.574]], "Sr": [[9.335, 9.08, 1.271], [3.532, 3.5, 3.674], [9.668, 5.049, 0.85], [7.444, 7.116, 5.041], [4.738, 2.439, 0.417], [4.162, 10.094, 6.268], [0.019, 9.64, 6.241], [2.832, 2.551, 7.472]]}}, "structure_relaxed_by_dft": {"cubic_cell_side_angstrom": 11.124, "positions_angstrom": {"N": [[1.915, 7.335, 9.238], [0.553, 2.742, 0.511], [0.9, 5.692, 0.183], [6.609, 2.151, 6.976], [4.514, 3.849, 6.059], [2.926, 5.76, 7.539], [7.408, 4.269, 5.245], [4.616, 0.876, 2.476], [0.608, 3.99, 2.594], [8.482, 1.159, 4.873], [1.542, 7.766, 3.464], [3.156, 4.173, 1.231], [9.485, 2.665, 6.913], [1.517, 3.201, 5.209], [6.76, 8.452, 7.077], [5.97, 0.138, 5.083], [0.258, 5.79, 4.688], [5.992, 2.707, 3.971], [7.903, 6.996, 0.472], [8.257, 3.213, 9.315], [2.223, 8.12, 6.193], [0.058, 6.83, 7.404], [9.966, 3.465, 4.65], [4.008, 0.312, 8.445], [9.23, 5.55, 6.715], [1.431, 1.343, 3.07], [5.842, 5.131, 0.652], [0.002, 0.714, 5.066], [6.658, 6.408, 9.126], [0.109, 9.8, 2.685], [10.084, 1.227, 2.482], [9.928, 7.824, 4.914], [4.097, 5.719, 10.188], [4.201, 0.0, 10.981]], "O": [[6.301, 10.055, 9.279], [5.111, 9.335, 1.739], [10.727, 1.844, 9.144], [1.755, 8.213, 0.827], [10.695, 10.085, 8.4], [3.338, 5.951, 4.84], [7.252, 0.527, 2.613], [10.955, 8.429, 10.5], [9.356, 6.285, 9.517], [8.3, 8.66, 9.297], [7.874, 10.847, 7.263], [6.243, 1.444, 9.705], [5.669, 3.806, 9.182], [2.69, 0.81, 5.659], [4.466, 7.774, 8.479], [1.914, 9.978, 9.681], [3.943, 6.841, 1.69], [5.422, 6.3, 6.547], [6.23, 7.256, 2.681], [8.203, 2.916, 2.562], [4.094, 8.243, 4.01], [2.735, 10.087, 2.134], [10.218, 7.02, 2.272], [11.116, 0.012, 10.881], [2.039, 1.454, 9.859], [7.523, 5.229, 2.728], [10.712, 4.302, 8.67]], "Si": [[0.109, 0.2, 3.285], [10.132, 5.735, 8.21], [5.861, 0.913, 3.588], [10.423, 6.533, 5.884], [9.922, 1.88, 5.458], [0.273, 9.877, 9.779], [4.063, 5.498, 0.758], [4.14, 10.676, 1.567], [6.83, 2.652, 8.69], [8.01, 7.151, 9.911], [7.226, 0.705, 6.061], [6.024, 3.237, 5.73], [0.393, 4.152, 4.332], [5.874, 7.268, 7.815], [4.03, 5.426, 6.259], [2.696, 7.493, 4.677], [7.398, 9.536, 8.175], [1.457, 4.344, 1.011], [7.303, 3.812, 3.577], [2.947, 0.078, 9.739], [6.884, 6.214, 1.535], [4.758, 7.977, 2.529], [11.006, 7.19, 3.658], [1.536, 8.991, 2.239], [5.738, 5.245, 9.983], [0.494, 1.533, 10.436], [8.531, 1.387, 3.136], [1.533, 1.551, 4.84], [5.274, 0.125, 9.545], [1.722, 7.092, 7.474], [8.972, 4.051, 5.953], [0.324, 2.334, 2.158], [3.402, 6.618, 8.999], [1.095, 7.287, 10.777], [9.711, 2.956, 8.571]], "Sr": [[9.332, 9.068, 1.237], [3.489, 3.361, 3.628], [9.689, 5.051, 0.839], [7.415, 7.102, 5.022], [5.299, 2.447, 0.66], [4.141, 10.055, 6.31], [0.009, 9.611, 6.228], [2.85, 2.583, 7.49]]}}, "run_times": ["melt and quench on the learned potential PET-MAD-S 1.6 (with VASP's single points, to correct its pressure), 6 runs (99 to 104 atoms): 3,051 to 7,022 s each on 4 vCPUs (AMD EPYC, Intel Xeon).", "r²SCAN+rVV10 relaxation in VASP, 6 runs (99 to 104 atoms): 342 to 1,326 s each on 16 vCPUs (AMD EPYC, Intel Xeon).", "r²SCAN response to a field in VASP, 4 runs (101 to 104 atoms): 1,096 to 1,746 s each on 16 vCPUs (AMD EPYC).", "r²SCAN+rVV10 force constants in VASP, 4 runs (101 to 104 atoms): 495 to 1,150 s each on 16 vCPUs (AMD EPYC, Intel Xeon).", "r²SCAN+rVV10 elastic constants in VASP, 6 runs (99 to 104 atoms): 673 to 1,280 s each on 16 vCPUs (AMD EPYC, Intel Xeon).", "HSE06 levels in VASP, 4 runs (101 to 104 atoms): 154 to 221 s each on 16 vCPUs (AMD EPYC).", "r²SCAN optical spectrum in VASP, 4 runs (101 to 104 atoms): 365 to 647 s each on 16 vCPUs (AMD EPYC, Intel Xeon)."]}